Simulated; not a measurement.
{"formula": "LiBe2AlTe4", "space_group": "I-42m", "property": "refractive index and optical absorption", "method": {"name": "r²SCAN with spin–orbit coupling, by independent particles, with the shift that would give HSE06's gap without the coupling, and without excitons, local fields or phonons", "program": "dft", "known_error": "In our tests it missed 15 measured gaps of compounds of Tl, Pb or Bi by 0.4 eV on average, mostly too low, and eight refractive indices were 4% too high."}, "notes": ["Each transition is smeared by 0.1 eV, which limits how well an onset is placed.", "The onsets share the error of HSE06's gap. In our tests on 150 semiconductors to which it gave 1 to 4 eV, HSE06 missed the measured gap by 0.3 eV on average, and was up to about 1 eV too narrow in ionic ones.", "The remaining notes are on the crystal's structure and ground state.", "The gap in r²SCAN+rVV10 is typically 20 to 30% too narrow, by our tests.", "With spin–orbit coupling a gap in r²SCAN+rVV10 is usually too narrow, so it needn't be nearer the real one than the gap without."], "values": {"refractive_index_at_long_wavelengths": 2.55, "electronic_permittivity": 6.48, "refractive_index_at_589_nm": 2.72, "refractive_index_at_589_nm_by_polarisation": {"across c": 2.71, "along c": 2.74}, "birefringence_at_long_wavelengths": 0.022, "birefringence_at_589_nm": 0.028, "abbe_number": null, "onset_of_direct_absorption_at_1_per_μm_eV": 3.32, "onset_above_band_gap_eV": 0.77, "onset_of_direct_absorption_at_10_per_μm_eV": 3.71, "direct_absorption_at_589_nm_per_μm": 0, "efficiency_of_an_ideal_solar_cell_0.5_μm_thick_by_direct_absorption_percent": 2.5}, "structure": {"cell": {"a": 5.872, "c": 11.86}, "sites": [["Li", "2a", 0, 0, 0], ["Be", "4d", 0, 0.5, 0.25], ["Al", "2b", 0, 0, 0.5], ["Te", "8i", 0.2486, 0.2486, 0.3643]], "relaxed_in": "r²SCAN+rVV10", "starting_structure": "a calculated one from the Alexandria database"}, "ground_state": {"method": "r²SCAN+rVV10", "program": "dft", "energy_above_hull_meV_per_atom": 41, "magnetic_order": "none"}, "notes_on_the_results": {"notes": ["Every transition is moved up by 0.32 eV, which without the coupling would make the least direct gap 2.84 eV, as in HSE06. The coupling narrows r²SCAN's least direct gap by 0.28 eV, to 2.25 eV, which the shift makes 2.57 eV. It narrows r²SCAN's band gap by 0.29 eV, and the same change turns the 2.83 eV in HSE06 into 2.54 eV.", "Direct absorption that is under 1 per μm, but can still matter in a thick piece, begins at the least direct gap of 2.57 eV.", "Some polarisation reaches 1 per μm at 3.29 eV, and at 3.39 eV all of them do, a spread of 0.10 eV. By axis, it is first reached at 3.29 eV across c and 3.39 eV along c.", "Up to 10 eV, the mean ε₂, smoothed by 0.1 eV, has a peak of 17 at 5.6 eV.", "The mean index rises by 0.1456 from 656 to 486 nm, for an Abbe number of 11.8, which doesn't count, since the crystal absorbs at or near those wavelengths.", "Sunlight (AM1.5G) offers 5.7 mA/cm² above the band gap of 2.54 eV, of which a film 500 nm thick on a mirror, with no reflection at its front, absorbs 1.3. With only the radiative loss of a perfect absorber with that gap, a film's efficiency would be 2.5%.", "Without the coupling, by the same functional and shift, absorption would reach 1 per μm at 3.50 eV, which is 0.67 eV above its band gap of 2.83 eV; the spread between polarisations would be 0.09 eV; the index at 589 nm would be 2.71; the Abbe number would be 12.4; a film's efficiency would be 1.7%."]}, "run_times": {"this_property": ["r²SCAN single point, 2 runs (8 atoms): 9 s (75 k-points) and 17 s (200 k-points) on 4 vCPUs (Intel Xeon).", "r²SCAN single point with band energies, 2 runs (8 atoms, 75 k-points): 12 s (bands at 13 k-points) and 20 s (bands at 49 k-points) on 4 vCPUs (Intel Xeon).", "HSE06 single point with band energies (8 atoms, 75 k-points, bands at 3 k-points): 20 s on 16 vCPUs (Intel Xeon).", "r²SCAN+SOC single point with band energies (8 atoms, 75 k-points, with a search for the band edges over many further k-points): 11 s on 16 vCPUs (Intel Xeon).", "r²SCAN+SOC single point with independent-particle optics (8 atoms, 75 k-points, 9,375-point k-mesh for the optics, 150 bands): 9.9 min on 16 vCPUs (Intel Xeon).", "r²SCAN single point with independent-particle optics (8 atoms, 75 k-points, 9,375-point k-mesh for the optics, 75 bands): 94 s on 16 vCPUs (Intel Xeon).", "r²SCAN single point with independent-particle optics (8 atoms, 75 k-points, 75 bands, k·p interpolation between the k-points): 47 s on 4 vCPUs (Intel Xeon).", "Together these used 3.3 vCPU-hours."]}}